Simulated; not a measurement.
{"formula": "KLi2PSe4", "space_group": "I-42m", "property": "orbital make-up of the electronic states", "method": {"name": "r²SCAN+rVV10, with Löwdin's projections of the states", "program": "our DFT code", "known_error": "In our tests on 61 crystals, our DFT code and VASP agreed within 0.05 eV on a centre and 1 point on a share nine times in ten, but another choice of orbitals often changes a share by 10 to 60% of itself, and typically moves a centre by 0.1 eV, or by 0.3 for an early metal's d and 0.7 for a metal's p."}, "notes": ["Our DFT code projects the states on free atoms' orbitals, made orthogonal by Löwdin's method, and our own script averages over energy, so counts and shares are approximate.", "A shell's centre is the mean energy of the middle 80% of its filled states, over all its element's atoms, and its marks are the means around their 10% and 90% points. Its count includes its share of the bonds, so a formally empty shell has one too.", "Energies are from the valence-band top, and states are counted down to −17 eV. A shell may have gaps between its marks, so its centre is a mean and needn't be a level. Weight in a distant band can pull a mark far out, and the centre too.", "The shares of the highest filled and the lowest empty state are means over any states that are degenerate with them. Those within 0.3 eV can differ, since a flatter band nearby can outweigh that state.", "The rest of the states lies in shells that aren't named, such as most elements' outer s, or in no orbital, as between the atoms. At the lowest empty state it is so large that the named shells are a poor description. Most metals' empty p shells aren't projected on, so their neighbours' counts and shares take in part of that weight.", "These states are calculated without spin–orbit coupling, which would split Se 4p.", "The remaining notes are on the crystal's structure and ground state.", "The gap in r²SCAN+rVV10 is typically 20 to 30% too narrow, by our tests."], "structure": {"cell": {"a": 6.828, "c": 8.338}, "sites": [["K", "2a", 0, 0, 0], ["Li", "4d", 0, 0.5, 0.25], ["P", "2b", 0, 0, 0.5], ["Se", "8i", 0.1886, 0.1886, 0.3496]], "relaxed_in": "r²SCAN+rVV10", "starting_structure": "a calculated one from the Alexandria database"}, "values": {"filled_shells": {"K 3p": {"electrons_per_atom": 6.0, "centre_eV": -12.9, "lower_mark_eV": -13.1, "upper_mark_eV": -12.4}, "P 3p": {"electrons_per_atom": 2.9, "centre_eV": null, "lower_mark_eV": null, "upper_mark_eV": -4.0}, "Se 4p": {"electrons_per_atom": 4.8, "centre_eV": -1.89, "lower_mark_eV": -5.1, "upper_mark_eV": -0.4}}, "shares_within_0.3_eV_of_the_valence_band_top_percent": {"Se 4p": 98, "the rest": 2}, "shares_within_0.3_eV_of_the_conduction_band_bottom_percent": {"Se 4p": 60, "P 3p": 1, "the rest": 39}, "shares_of_the_highest_filled_state_percent": {"Se 4p": 99, "the rest": 1}, "shares_of_the_lowest_empty_state_percent": {"Se 4p": 60, "the rest": 40}}, "ground_state": {"method": "r²SCAN+rVV10", "program": "our DFT code", "energy_above_hull_meV_per_atom": 0, "magnetic_order": "none"}, "notes_on_the_results": {"notes": ["Part of P 3p lies far down, among the s bands, which pull its lower mark down to −12.6 eV, and can pull its centre too, which comes out at −6.33 eV, so neither is given as a value.", "The highest energy at which K 3p holds most of the states is −12.82 eV, and the next band begins 0.15 eV above that."]}, "run_times": {"this_property": ["Our DFT code, r²SCAN+rVV10 single point with density of states (8 atoms, 5×5×5 k-mesh, 12×12×12 k-mesh for the density of states): 33 s on 16 vCPUs (Intel Xeon)."]}}